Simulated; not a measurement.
{"formula": "GaAlSe2", "space_group": "I4/mcm", "property": "band gap", "method": {"name": "HSE06, without phonons or spin–orbit coupling, but for the values that name the coupling", "program": "dft"}, "notes": ["HSE06's band edges were sought on its k-mesh, at points where the ground state's bands lie at or near their edges, and where its own levels pointed to a narrower gap. So a place that symmetry doesn't fix is usually taken from those bands, and is only rough.", "Coordinates of k are in the reciprocal axes of the conventional cell."], "values": {"band_gap_eV": 0.58, "gap_type": "indirect", "valence_top_at": "near k = (0, 0, 0.66)", "conduction_bottom_at": "zone-boundary point k = (1, 0, 0)", "least_direct_gap_eV": 0.68, "least_direct_gap_at": "zone-boundary point k = (1, 0, 0)", "band_gap_with_spin_orbit_eV": 0.58}, "structure": {"cell": {"a": 7.851, "c": 6.193}, "sites": [["Ga", "4a", 0, 0, 0.25], ["Al", "4b", 0, 0.5, 0.25], ["Se", "8h", 0.1656, 0.6656, 0]], "relaxed_in": "r²SCAN", "starting_structure": "a calculated one from the Alexandria database"}, "ground_state": {"method": "r²SCAN", "program": "dft", "energy_above_hull_meV_per_atom": 127, "band_gap_eV": 0.32, "magnetic_order": "none"}, "notes_on_the_results": {"notes": ["Spin–orbit coupling doesn't change the gap in r²SCAN on this structure, and so is taken not to change HSE06's."], "on_the_method": {"known_error": "In our tests on 27 semiconductors to which it gave under 1 eV, HSE06 missed the measured gap by 0.2 eV on average."}}, "run_times": {"this_property": ["HSE06 single point with band energies (8 atoms, 5×5×5 k-mesh, bands at 3 k-points): 32 s on 16 vCPUs (AMD EPYC).", "r²SCAN+SOC single point with band energies (8 atoms, 96 k-points, with a search for the band edges over many further k-points): 9 s on 16 vCPUs (AMD EPYC).", "Together these used 11 vCPU-minutes.", "Of these, the runs added for a study of the band edges with spin–orbit coupling (methods run: r²SCAN+SOC) used 2.4 vCPU-minutes.", "A calculation may also rest on runs that weren't added for it."]}}